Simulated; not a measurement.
{"formula": "La2Co2Ni", "space_group": "C2/m", "property": "plasma frequency and Fermi velocity", "method": {"name": "r²SCAN", "program": "The DFT code and BoltzTraP2 26.3.1", "known_error": "In our tests on 28 metals, its plasma frequencies missed the measured ones by 13% in the median and were mostly too high, most of all in the magnets Fe and FeSn, at 1.7 and 2.6 times the measured."}, "notes": ["BoltzTraP2 interpolated the bands from 3302 irreducible k-points. The sums over the Fermi surface are at 300 K, without spin–orbit coupling. The plasma frequency is Drude's, unscreened. All electrons are taken to have one mean free path λ, which isn't calculated. Correlations that make electrons heavier are left out.", "These are the figures of the magnetic order that is given, and can change much with that order.", "The remaining notes are on the crystal's structure and ground state.", "r²SCAN puts the magnetic metals Cr, Fe and Co too low in energy beside many of their compounds, so one that has been made can seem unstable, most of all where that element is among its competing phases.", "r²SCAN can give a metal moments that are too large, or that the real one lacks, and can choose the wrong order."], "caution": "The crystal's structure or ground state is in some doubt; see the notes after the results.", "structure": {"cell": {"a": 10.147, "b": 4.727, "c": 9.12, "beta": 116.54}, "sites": [["La", "4i", 0.3069, 0, 0.3987], ["La", "4i", 0.3189, 0, 0.9138], ["Co", "8j", 0.0014, 0.2469, 0.7383], ["Ni", "2a", 0, 0, 0], ["Ni", "2c", 0, 0, 0.5]], "relaxed_in": "r²SCAN", "starting_structure": "a guess, made by putting other elements into a known structure and scaling its cell"}, "values": {"plasma_frequency_eV": 1.65, "rms_fermi_velocity_1e5_m_per_s": 1.83, "resistivity_times_mean_free_path_1e-16_ohm_m2": 36.9, "lowest_plasma_frequency_eV": 1.56, "highest_plasma_frequency_eV": 1.8, "resistivity_times_mean_free_path_along_best_axis_1e-16_ohm_m2": 30.7, "resistivity_times_mean_free_path_along_worst_axis_1e-16_ohm_m2": 41.9}, "ground_state": {"method": "r²SCAN", "program": "dft", "energy_above_hull_meV_per_atom": 68, "magnetic_order": "antiferromagnetic"}, "notes_on_the_results": {"notes": ["The plasma frequency is 1.80 eV at 9° from the normal to the ab plane, 1.57 along b and 1.56 at 9° from a, with a root mean square of 1.65. On their own k-mesh, these sums have 0.61 states per eV and atom at the Fermi level.", "The resistivity times λ is 30.7 × 10⁻¹⁶ Ω m² at 7° from the normal to the ab plane, 40.2 at 7° from a and 41.9 along b, with a harmonic mean of 36.9.", "The remaining notes are on the crystal's structure and ground state.", "The crystal's relaxation began in space group Immm with 5 atoms in the primitive cell, and didn't keep that symmetry.", "The pattern of the opposed spins is in doubt, since the order that was lowest in rougher runs seems to lack a change of structure by which the ground state gained."]}, "run_times": {"this_property": ["r²SCAN single point with band energies, 28 runs (20 atoms, 256 k-points, spin-polarised): from 73 s (bands at 283 k-points) to 6.5 min (bands at 275 k-points) on 16 vCPUs, summing to 93 min.", "BoltzTraP2, band interpolation and Boltzmann transport, 4 runs (20 atoms, 24 bands): from 4 s (58 irreducible k-points) to 8 s (1,130 irreducible k-points) on 4 vCPUs (Intel Xeon), summing to 21 s.", "BoltzTraP2, band interpolation and Boltzmann transport (20 atoms, 24 bands, 3,302 irreducible k-points): 31 s on 32 vCPUs (AMD EPYC).", "Together these used 25 vCPU-hours."]}}